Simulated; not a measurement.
{"formula": "Na3Mg2US6", "space_group": "C2/m", "property": "effective masses", "method": {"name": "r²SCAN without spin–orbit coupling or phonons, as the bare bands' conductivity masses, averaged over each edge's carriers at 300 K", "program": "The DFT code and BoltzTraP2 26.3.1"}, "notes": ["A carrier's mass is the harmonic mean over directions.", "The distance to the next band is the least at one k-point, among the states within 0.1 eV of the edge.", "The moments are held in their order, which a real crystal may have lost at 300 K. Another order, even of nearly the same energy, can halve or double a heavy mass.", "Values are capped at 50 mₑ. A heavier mass is only rough, and the interpolation's noise can make it far too light.", "In reality an actinide's 5f bands are much changed by spin–orbit coupling and by correlation, which are left out, so the figures for any edge that is made of them are only a rough guide.", "The remaining notes are on the crystal's structure and ground state.", "A partly filled 5f shell has several states in r²SCAN, and a calculation can end in one that is up to 0.1 eV per atom above the lowest, with another gap and another ranking of the magnetic orders.", "The ground state's moments on uranium are the spins alone, without the orbital moments that spin–orbit coupling brings. The real moments on uranium, and their order, may be quite different, or they may vanish.", "r²SCAN puts the filled 5f levels of uranium too high and the empty ones too low, so the real gap may be much wider than r²SCAN's.", "With spin–orbit coupling a gap in r²SCAN is usually too narrow, so it needn't be nearer the real one than the gap without.", "r²SCAN can choose the wrong magnetic order, or give one to a crystal that really has none."], "caution": "Some of these results are doubtful; see the notes after them.", "values": {"electron_mass_mₑ": 7.7, "electron_masses_by_direction_mₑ": {"along b": 4.9, "along a": 5.5, "normal to the ab plane": "over 50"}, "electron_density_of_states_mass_mₑ": 17, "effective_density_of_conduction_states_at_300_K_per_cm3": 1.8e+21, "distance_to_the_next_conduction_band_of_its_spin_eV": 0.0, "hole_mass_mₑ": "over 50", "hole_masses_by_direction_mₑ": {"along b": "over 50", "at 4° from a": "over 50", "at 4° from the normal to the ab plane": "over 50"}, "hole_density_of_states_mass_mₑ": 28, "effective_density_of_valence_states_at_300_K_per_cm3": 3.7e+21, "distance_to_the_next_valence_band_of_its_spin_eV": 0.61}, "structure": {"cell": {"a": 6.594, "b": 11.422, "c": 6.957, "beta": 108.4}, "sites": [["Na", "2a", 0, 0, 0], ["Na", "4g", 0, 0.3323, 0], ["Mg", "4h", 0, 0.1666, 0.5], ["U", "2d", 0, 0.5, 0.5], ["S", "4i", 0.2414, 0, 0.72], ["S", "8j", 0.2395, 0.3338, 0.7207]], "relaxed_in": "r²SCAN", "starting_structure": "a calculated one from the Alexandria database"}, "ground_state": {"method": "r²SCAN", "program": "dft", "energy_above_hull_meV_per_atom": 0, "magnetic_order": "antiferromagnetic", "kind_of_order_is_decided_in_this_method": false}, "notes_on_the_results": {"notes": ["Electrons: 4.90 mₑ along b, 5.47 along a and 1000 normal to the ab plane, with a harmonic mean of 7.73. Their density-of-states mass, with all bands and valleys, is 17.1 mₑ. At the edge's own wavevector, the next band of its spin lies 0.12 eV higher. Among the states within 0.1 eV of the edge, that vertical distance falls to zero.", "Holes: 2600 mₑ along b, 2700 at 4° from a and 9600 at 4° from the normal to the ab plane, with a harmonic mean of 3500. Their density-of-states mass, with all bands and valleys, is 27.8 mₑ. At the edge's own wavevector, the next band of its spin lies 0.73 eV lower. Among the states within 0.1 eV of the edge, that vertical distance falls to about 0.61 eV.", "The gap of these bands, 1.59 eV, is well under HSE06's, 2.96, so their edges may be other states than the real ones, or have other shapes.", "The magnetic cell is twice as large as the crystal's primitive cell. That folds the bands, so the next band can be the same one, brought from another wavevector.", "The remaining notes are on the crystal's structure and ground state.", "The magnetic order is undecided, since the lowest states are too close to rank with confidence.", "The gap depends on the order: in r²SCAN and on the same k-points, another state, with a net moment of 1.0 μB per formula unit, has a gap that is 0.07 eV narrower."], "on_the_method": {"known_error": "We have no test on magnets or on bands as narrow as its electrons' and holes', whose masses depend strongly on the functional, and whose real carriers often hop as small polarons."}}, "run_times": {"this_property": ["r²SCAN single point with band energies, 6 runs (24 atoms, 96 k-points, spin-polarised): from 42 s (bands at 39 k-points) to 3.3 min (bands at 275 k-points) on 16 vCPUs, summing to 8.7 min.", "BoltzTraP2, band interpolation and Boltzmann transport (24 atoms, 20 bands, 539 irreducible k-points): 8 s on 4 vCPUs (Intel Xeon).", "Together these used 2.3 vCPU-hours."]}}